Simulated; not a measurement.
{"material": "amorphous SiO₂/largely crystalline HfO₂ with an oxide layer of 75% Y and 25% Ta", "family": "dipole layers between amorphous silica and largely crystalline hafnia", "design": {"dopant": "Y", "codopant": "Ta", "share": 25}, "added_cations_1e14_per_cm2": {"Ta": 1.81, "Y": 5.44}, "method": "Learned potentials made this structure. NEP89 quenched the two films, and PET-MAD relaxed them, and then, with every mass set to 25 u, melted the middle of the stack at 5000 K, held it at 3200 K for 4.5 ps, cooled it to 1400 K in 9 ps and then to 100 K, and relaxed it. r²SCAN at 500 eV (PAW, Γ point, dipole correction) then relaxed it for up to 12 steps, towards 0.12 eV/Å. Atoms tagged 0 stayed where the potentials put them, and those tagged 2 moved as one body. The undoped stacks' and crystalline oxides' values were calculated beforehand in the DFT code, with the same PAW files. A threshold shift is the vacuum step of a blank, which is the same stack with a layer of HfO₂, less this stack's.", "check_against_measurements": "This method missed its check: for six elements, differences between mean shifts were 0.32 V off, where 0.25 was allowed and predicting no change gives 0.44. That supports a large change's direction, and not its size. The other quantities are unchecked. Measured with Y alone, in other stacks: −0.14 V for 0.1 nm of its oxide, and −0.22 V for 0.7 nm (Zheng et al., IEEE Transactions on Electron Devices, 2022).", "limits": "There is no silicon channel, gate metal or fixed charge, and the layer was put at the interface by hand. The potentials have no explicit long-range electrostatics. PET-MAD's energies favour large dipoles more than r²SCAN's do, so it probably exaggerates differences between layers. The slab's free faces can set its gap. The melt's height is fixed by an assumed volume for each oxide, which the added thickness mostly repeats.", "note": "This is one small glass. Its step scatters from glass to glass by 0.6 to 1.2 V, depending on the layer, so only the mean of many is a prediction. A state's shares are as the DFT code divides it among the atoms, and another division would give other shares.", "zero_of_the_shifts": "The blank only adds HfO₂ to HfO₂, which should shift nothing, yet its vacuum step lies 0.26 ± 0.05 V from that of the stack with no layer, for an unknown cause. So the zero of these shifts is unsure by about that much, and those from the blank were mostly more negative than the measured ones. This layer's mean shift is negative from the blank and positive from the stack with no layer, so the calculation doesn't show which way it moves a threshold.", "threshold_shift_of_all_cells_V": {"mean": -0.205, "standard_error": 0.072, "cells": 128, "mean_from_the_stack_with_no_layer": 0.06}, "r2SCAN": {"vacuum_step_hafnia_less_silica_eV": -1.311, "slab_gap_eV": 4.163, "highest_filled_state_shares": {"O": 0.94, "Si": 0.02, "Hf": 0.0, "Y": 0.03, "Ta": 0.0}, "lowest_empty_state_shares": {"O": 0.39, "Si": 0.0, "Hf": 0.49, "Y": 0.0, "Ta": 0.11}, "threshold_shift_V": 0.345, "largest_force_left_eV_per_angstrom": 0.116, "dopants": {"Ta": {"effective_coordination_number": 5.65, "oxygen_bond_angstrom": 1.983, "share_of_its_oxygens_on_Si": 0.18, "share_of_its_oxygens_on_Hf": 0.73}, "Y": {"effective_coordination_number": 5.89, "oxygen_bond_angstrom": 2.283, "share_of_its_oxygens_on_Si": 0.54, "share_of_its_oxygens_on_Hf": 0.5}}, "Si_O_Si_bridges": 41, "oxygens_on_one_Si": 14, "O_O_bonds": 0}, "HSE06_on_that_structure": {"vacuum_step_hafnia_less_silica_eV": -1.433, "slab_gap_eV": 5.232}, "structure_from_the_learned_potentials": {"cell_angstrom": [10.5, 10.5, 29.0], "elements": "O Si Si Si O O O Si O O O O O O O Si O O Si Si O O Si O O Si O O Si O Si O Si O Si O O O Si O O O O O Si Si O O O Si O O O O Si O O Si O O O O O Si O Si O Si Si Si O O O O Hf O O O Hf Hf O Hf O Hf Hf O O Hf O O O O Hf O O O O Hf Hf O O O Hf O O Hf O O O O Hf O Hf Hf O O Hf Hf Hf O O O O O O O O O Hf O O Hf Hf Hf Hf O O O O Hf O O O O Y Ta O Y O O O O O O O O Y Y O O O Y Y O O Ta", "tags": "0001010110010101001110110111000101111000000100001001010101111010110001011212121111122222121211121222222211212221121212112122121111212212112221111111111111111111111111", "positions_angstrom": [[7.743, 0.365, 5.638], [9.655, 6.299, 8.256], [7.18, 1.645, 6.513], [8.43, 6.394, 11.047], [1.966, 5.513, 5.84], [2.28, 3.589, 9.631], [10.245, 7.582, 7.471], [2.117, 8.942, 10.375], [0.245, 2.508, 11.015], [6.762, 8.245, 5.443], [7.498, 1.3, 8.091], [0.883, 2.301, 13.791], [8.402, 5.485, 7.606], [7.289, 4.951, 13.631], [0.429, 5.288, 8.178], [4.875, 9.043, 16.529], [3.124, 0.401, 6.864], [3.268, 7.054, 7.602], [4.152, 8.104, 11.892], [1.459, 2.2, 9.952], [7.036, 5.72, 10.632], [9.973, 4.476, 5.886], [5.514, 5.596, 11.131], [5.395, 8.815, 11.072], [5.882, 6.712, 7.431], [3.618, 0.842, 11.833], [5.876, 7.961, 15.87], [7.307, 10.246, 10.204], [1.796, 0.036, 7.734], [5.55, 1.588, 6.313], [4.544, 6.226, 8.189], [0.62, 8.995, 10.862], [3.195, 3.532, 8.281], [9.242, 6.802, 9.722], [8.88, 4.734, 13.275], [6.389, 2.382, 13.803], [9.311, 5.277, 11.819], [1.057, 1.199, 8.629], [6.973, 10.341, 8.64], [4.412, 6.795, 5.304], [4.245, 4.676, 7.806], [9.366, 8.758, 5.452], [4.045, 2.17, 8.389], [3.069, 9.783, 11.549], [7.913, 9.271, 6.032], [8.308, 4.665, 6.209], [7.144, 5.593, 5.405], [2.264, 9.379, 8.78], [9.104, 3.122, 13.156], [2.872, 6.86, 6.024], [5.365, 10.351, 8.282], [4.701, 6.016, 9.791], [7.734, 9.245, 7.681], [2.939, 7.594, 10.876], [6.051, 6.814, 5.819], [9.597, 0.732, 12.607], [7.751, 3.126, 6.183], [5.935, 3.927, 13.535], [5.074, 6.702, 12.245], [6.909, 0.947, 16.186], [4.185, 8.557, 13.466], [1.903, 3.441, 7.269], [8.19, 7.61, 12.094], [0.908, 4.65, 6.746], [2.567, 1.512, 10.908], [6.177, 10.197, 11.374], [0.64, 10.018, 6.763], [0.274, 8.526, 6.272], [4.538, 0.976, 7.431], [10.317, 2.164, 12.548], [1.712, 7.989, 5.634], [5.133, 0.932, 11.249], [8.639, 5.435, 17.776], [2.235, 5.739, 21.875], [9.876, 2.241, 19.594], [10.208, 2.244, 21.668], [8.813, 0.456, 19.736], [2.236, 9.24, 21.878], [4.66, 2.219, 19.559], [7.276, 3.989, 18.493], [0.668, 9.119, 14.284], [9.91, 5.726, 19.592], [0.838, 0.524, 19.98], [3.702, 9.238, 23.275], [6.366, 0.496, 22.173], [7.481, 2.247, 21.876], [4.953, 5.745, 21.691], [6.366, 7.494, 22.174], [0.743, 7.263, 16.281], [4.996, 0.492, 23.648], [3.286, 2.211, 18.032], [7.812, 3.996, 23.692], [9.896, 9.256, 19.489], [8.428, 2.332, 18.117], [0.853, 3.956, 19.98], [7.478, 9.245, 21.878], [3.375, 8.569, 17.006], [3.701, 2.238, 23.275], [8.958, 2.244, 23.256], [10.25, 7.494, 23.623], [7.81, 0.497, 23.691], [10.207, 5.743, 21.668], [3.7, 5.739, 23.273], [4.953, 9.244, 21.692], [0.877, 7.411, 19.871], [1.981, 7.355, 18.047], [2.553, 7.488, 23.692], [9.896, 3.757, 16.048], [2.554, 3.989, 23.691], [4.997, 7.49, 23.648], [1.122, 0.489, 22.156], [8.747, 7.259, 16.118], [4.641, 5.797, 19.528], [1.121, 3.989, 22.153], [3.598, 3.995, 19.774], [2.553, 0.488, 23.696], [2.147, 3.942, 18.26], [8.958, 5.743, 23.256], [1.972, 0.58, 18.197], [6.076, 3.937, 20.096], [10.252, 3.99, 23.624], [8.855, 7.483, 19.5], [10.249, 0.494, 23.624], [4.997, 3.992, 23.649], [3.172, 5.712, 17.997], [4.954, 2.246, 21.692], [0.676, 2.199, 17.995], [5.778, 9.394, 17.905], [4.774, 9.178, 19.691], [6.051, 7.513, 20.009], [2.236, 2.238, 21.877], [9.919, 9.138, 15.891], [1.121, 7.49, 22.153], [8.957, 9.243, 23.256], [7.348, 0.615, 18.109], [7.48, 5.744, 21.876], [3.52, 7.638, 19.533], [8.769, 4.044, 19.93], [7.811, 7.493, 23.69], [6.366, 3.994, 22.174], [10.206, 9.244, 21.668], [1.932, 0.775, 16.144], [3.529, 0.252, 19.489], [9.838, 0.781, 15.745], [9.82, 9.096, 12.54], [0.662, 2.347, 15.727], [2.031, 3.561, 16.219], [2.714, 9.916, 14.487], [4.556, 10.373, 15.694], [5.373, 4.202, 11.983], [9.785, 5.574, 14.317], [8.478, 9.223, 14.508], [4.963, 4.138, 14.785], [6.091, 0.549, 19.929], [5.871, 2.485, 17.949], [6.827, 10.096, 12.834], [7.303, 7.436, 17.813], [4.992, 2.106, 15.674], [6.015, 5.6, 18.085], [0.795, 9.311, 17.942], [3.528, 1.117, 13.405], [7.998, 0.972, 14.309], [6.569, 8.051, 13.759], [8.586, 9.457, 17.708], [0.644, 5.519, 17.947], [9.954, 5.784, 16.237]]}, "structure_after_r2SCAN": {"cell_angstrom": [10.5, 10.5, 29.0], "elements": "O Si Si Si O O O Si O O O O O O O Si O O Si Si O O Si O O Si O O Si O Si O Si O Si O O O Si O O O O O Si Si O O O Si O O O O Si O O Si O O O O O Si O Si O Si Si Si O O O O Hf O O O Hf Hf O Hf O Hf Hf O O Hf O O O O Hf O O O O Hf Hf O O O Hf O O Hf O O O O Hf O Hf Hf O O Hf Hf Hf O O O O O O O O O Hf O O Hf Hf Hf Hf O O O O Hf O O O O Y Ta O Y O O O O O O O O Y Y O O O Y Y O O Ta", "tags": "0001010110010101001110110111000101111000000100001001010101111010110001011212121111122222121211121222222211212221121212112122121111212212112221111111111111111111111111", "positions_angstrom": [[7.743, 0.365, 5.638], [9.655, 6.299, 8.256], [7.18, 1.645, 6.513], [8.322, 6.091, 10.896], [1.966, 5.513, 5.84], [2.23, 3.648, 9.592], [10.245, 7.582, 7.471], [2.008, 8.896, 10.344], [0.158, 2.345, 10.874], [6.762, 8.245, 5.443], [7.498, 1.3, 8.091], [0.77, 1.801, 13.538], [8.402, 5.485, 7.606], [7.205, 4.618, 13.405], [0.429, 5.288, 8.178], [4.625, 8.654, 16.285], [3.124, 0.401, 6.864], [3.268, 7.054, 7.602], [4.15, 7.744, 11.756], [1.466, 2.221, 9.916], [6.954, 5.446, 10.361], [9.973, 4.476, 5.886], [5.48, 5.345, 10.984], [5.178, 8.614, 10.833], [5.882, 6.712, 7.431], [3.524, 0.793, 11.77], [5.582, 7.513, 15.666], [7.225, 10.096, 10.197], [1.796, 0.036, 7.734], [5.55, 1.588, 6.313], [4.544, 6.226, 8.189], [0.475, 8.762, 10.639], [3.195, 3.532, 8.281], [9.188, 6.745, 9.715], [8.782, 4.373, 13.016], [6.295, 2.065, 13.496], [9.166, 4.874, 11.532], [1.057, 1.199, 8.629], [6.973, 10.341, 8.64], [4.412, 6.795, 5.304], [4.245, 4.676, 7.806], [9.366, 8.758, 5.452], [4.045, 2.17, 8.389], [2.658, 9.89, 11.55], [7.913, 9.271, 6.032], [8.308, 4.665, 6.209], [7.144, 5.593, 5.405], [2.264, 9.379, 8.78], [8.997, 2.765, 12.968], [2.872, 6.86, 6.024], [5.365, 10.351, 8.282], [4.595, 5.995, 9.788], [7.734, 9.245, 7.681], [2.82, 7.544, 10.839], [6.051, 6.814, 5.819], [9.418, 0.403, 12.288], [7.751, 3.126, 6.183], [5.845, 3.609, 13.308], [5.128, 6.438, 12.15], [6.676, 0.496, 15.846], [4.031, 8.286, 13.258], [1.903, 3.441, 7.269], [8.055, 7.21, 12.022], [0.908, 4.65, 6.746], [2.628, 1.737, 10.898], [6.002, 9.936, 11.271], [0.64, 10.018, 6.763], [0.274, 8.526, 6.272], [4.538, 0.976, 7.431], [10.178, 1.81, 12.324], [1.712, 7.989, 5.634], [5.007, 0.699, 11.138], [8.415, 5.022, 17.444], [2.003, 5.298, 21.523], [9.647, 1.806, 19.244], [9.976, 1.803, 21.316], [8.577, 0.026, 19.398], [2.004, 8.799, 21.526], [4.452, 1.765, 19.223], [7.05, 3.545, 18.146], [0.504, 8.773, 14.002], [9.674, 5.28, 19.25], [0.606, 0.1, 19.636], [3.469, 8.797, 22.923], [6.134, 0.054, 21.821], [7.249, 1.805, 21.524], [4.721, 5.303, 21.339], [6.134, 7.052, 21.822], [0.478, 6.896, 16.021], [4.764, 0.051, 23.296], [3.055, 1.775, 17.737], [7.58, 3.554, 23.34], [9.655, 8.831, 19.156], [8.216, 1.894, 17.769], [0.62, 3.521, 19.638], [7.246, 8.804, 21.526], [3.187, 8.216, 16.95], [3.469, 1.797, 22.923], [8.726, 1.802, 22.904], [10.018, 7.053, 23.271], [7.578, 0.055, 23.339], [9.975, 5.302, 21.316], [3.468, 5.297, 22.921], [4.721, 8.803, 21.34], [0.637, 6.976, 19.549], [1.755, 6.92, 17.788], [2.321, 7.047, 23.34], [9.688, 3.37, 15.719], [2.321, 3.548, 23.339], [4.765, 7.049, 23.296], [0.89, 0.048, 21.804], [8.44, 6.806, 15.688], [4.421, 5.347, 19.195], [0.889, 3.547, 21.801], [3.383, 3.56, 19.447], [2.321, 0.047, 23.344], [1.941, 3.517, 17.953], [8.726, 5.301, 22.904], [1.774, 0.138, 17.879], [5.858, 3.486, 19.748], [10.02, 3.549, 23.272], [8.635, 7.046, 19.162], [10.017, 0.052, 23.272], [4.765, 3.551, 23.297], [2.954, 5.295, 17.674], [4.722, 1.804, 21.34], [0.466, 1.773, 17.658], [5.579, 9.021, 17.613], [4.493, 8.705, 19.342], [5.824, 7.082, 19.642], [2.004, 1.796, 21.525], [9.781, 8.766, 15.625], [0.889, 7.048, 21.801], [8.725, 8.802, 22.904], [7.114, 0.181, 17.777], [7.248, 5.303, 21.524], [3.261, 7.138, 19.333], [8.534, 3.607, 19.585], [7.579, 7.052, 23.338], [6.134, 3.553, 21.822], [9.974, 8.802, 21.316], [1.724, 0.355, 15.843], [3.304, -0.182, 19.192], [9.647, 0.399, 15.498], [9.659, 8.768, 12.271], [0.471, 1.946, 15.47], [1.854, 3.145, 15.915], [2.507, 9.679, 14.072], [4.274, 9.948, 15.436], [5.281, 3.936, 11.759], [9.738, 5.22, 13.996], [8.358, 8.907, 14.253], [4.859, 3.798, 14.538], [5.868, 0.122, 19.609], [5.661, 2.031, 17.615], [6.596, 9.725, 12.733], [7.072, 6.995, 17.505], [4.778, 1.693, 15.278], [5.796, 5.155, 17.755], [0.56, 8.898, 17.627], [3.546, 1.014, 13.353], [7.856, 0.64, 14.054], [6.572, 7.68, 13.723], [8.372, 9.012, 17.374], [0.427, 5.091, 17.615], [9.722, 5.396, 15.918]]}, "run_times": ["melt and quench of 2 cells with the learned potential PET-MAD, 64 runs (166 atoms): 3,038 to 5,411 s each on 4 vCPUs (AMD EPYC).", "r²SCAN relaxation, 128 runs (166 atoms): 117 to 782 s each on 16 vCPUs (AMD EPYC, Intel Xeon).", "HSE06 single point, 4 runs (166 atoms): 373 to 841 s each on 16 vCPUs (AMD EPYC, Intel Xeon)."]}